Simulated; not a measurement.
{"formula": "CaBeOsO5", "space_group": "C2/c", "property": "band gap", "method": {"name": "HSE06, without phonons or spin–orbit coupling", "program": "dft", "known_error": "In our one test on a magnet of a 4d or 5d metal HSE06's gap was about 2 eV wider than the measured one, and in 44 magnetic insulators of 3d metals it missed by 0.7 eV on average."}, "notes": ["Whether the gap is direct is judged in the zone of the magnetic cell, which is twice as large as the crystal's primitive cell and folds its bands.", "HSE06 with spin–orbit coupling isn't set up here for magnets.", "Spin–orbit coupling, which is left out, may change this gap.", "An atomic sphere holds only a third to three quarters of a 4d or 5d ion's spin.", "The remaining notes are on the crystal's structure and ground state.", "Without a U, r²SCAN can turn an insulating oxide or halide with moments into a metal.", "The magnetic orders were compared without spin–orbit coupling, which is strong on Os, and can change which is lowest.", "r²SCAN can give a metal moments that are too large, or that the real one lacks, and can choose the wrong order."], "caution": "Some of these results are doubtful; see the notes after them.", "structure": {"cell": {"a": 6.417, "b": 8.569, "c": 7.107, "beta": 114.65}, "sites": [["Ca", "4e", 0, 0.3393, 0.25], ["Be", "4e", 0, 0.69, 0.25], ["Os", "4a", 0, 0, 0], ["O", "4e", 0, 0.0737, 0.25], ["O", "8f", 0.1006, 0.2057, 0.6147], ["O", "8f", 0.1924, 0.4339, 0.9101]], "relaxed_in": "r²SCAN", "starting_structure": "a calculated one from the Alexandria database"}, "values": {"band_gap_eV": 0.59, "gap_type": "indirect", "least_direct_gap_eV": 1.09, "band_gap_with_spin_orbit_eV": null, "sizes_of_the_largest_moments_within_atomic_spheres_μB": {"Os": 0.86, "O": 0.11}}, "ground_state": {"method": "r²SCAN", "program": "dft", "energy_above_hull_meV_per_atom": 37, "band_gap_eV": 0.0, "band_gap_with_spin_orbit_eV": 0.0, "magnetic_order": "antiferromagnetic", "kind_of_order_is_decided_in_this_method": false}, "notes_on_the_results": {"notes": ["HSE06 can hold up moments and open a false gap in a compound of a 4d or 5d metal that is really a metal, as many ruthenates and molybdates are.", "The structure was relaxed as a metal's, since r²SCAN leaves it no gap.", "The remaining notes are on the crystal's structure and ground state.", "The magnetic order is undecided, since the lowest states are too close to rank with confidence.", "In its magnetic order, a distortion shifts atoms by up to 0.02 Å, which is averaged out in the structure that is given."]}, "run_times": {"this_property": ["HSE06 single point with band energies, 2 runs (32 atoms, 50 k-points, spin-polarised): 4.3 min (bands at 9 k-points) and 5.4 min (bands at 7 k-points) on 16 vCPUs (Intel Xeon).", "HSE06 single point with band energies (32 atoms, 50 k-points, bands at 7 k-points, spin-polarised): 80 s on 32 vCPUs (AMD EPYC).", "PBEsol+U single point, 6 runs (32 atoms, 9 k-points, spin-polarised): 7 to 8 s each on 4 vCPUs (AMD EPYC), summing to 44 s.", "PBEsol+U search for the lowest filling of the orbitals (32 atoms, 9 k-points, spin-polarised, light settings): 2.6 min on 4 vCPUs (AMD EPYC).", "Together these used 3.5 vCPU-hours."]}}